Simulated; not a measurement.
{"series": "XPS lines: Interstitial H, in a stack of amorphous HfO₂ between Ti₃AlC(001) electrodes, by its depth", "what_changes": "its depth. The atom with the hole differs too, as each member says", "about": "These values are gathered from the members' own records, and the series may have further members that aren't given here. A pair of members is compared in the methods that have both. The methods disagree on it if two put it in opposite orders, each by more than any stated margin, and it's otherwise too close to tell if one is within that margin. Signs are counted likewise. A percentage is null where the mean size is within the margin. Agreement between methods doesn't show that they're right.", "quantities": [{"quantity": "the change that the defect makes in an atom's Ti 2p binding energy, in eV", "methods_and_checks": ["XPS binding energies by ΔSCF in VASP 6.6.1, with plane waves to 420 eV and PAW potentials, in the meta-GGA r²SCAN, the meta-GGA LAK and the GGA PBEsol, each self-consistent. A binding energy is the total energy with one core electron taken from one atom, less the ground state's, with the atoms held. The valence electrons relax about the hole. The hole is spherical and has no spin, and the other core electrons are frozen, so there are no multiplets, spin–orbit splittings, satellites or widths. The structures were relaxed beforehand in our DFT code's r²SCAN. The runs have the one k-point (¼, ¼, 0), 0.2 eV of Gaussian smearing and no spin. The electron goes to the Fermi level, so the cell stays neutral. The hole's periodic images are removed by this study's own model of a Gaussian charge between grounded plates, with the oxide's calculated optical permittivity. The metal's electrons screen the hole, partly on its own atom, whose gain is counted in the bands within about 1 eV of the Fermi level. Holes are made only in the metal and within about 5.5 Å of it, since in so small a cell a further one and its images can pull the oxide's conduction band down to the Fermi level. The defect has the lowest form that a search found near its site, from starts that were built by rule or proposed by learned potentials. It's named as it was built, and its bonds show what it became. Only a few of the added and near atoms have a hole. Most near ones were picked for a bond to an added atom or for the largest change of their potential in our DFT code, so they aren't typical. The Fermi level sets its charge. Its own images are removed by that model too, with the static permittivity and a charge that is fitted to the far atoms' levels. Each binding energy is calculated as a difference from the same line in a gas, and put on an absolute scale by the measured Ti 2p₃/₂ at 465.4 eV in TiCl₄ (as given in Kahk, Faraday Discuss., 236, 364, 2022). A shift uses no measured value. Against measurements, this study's HSE06 values (r²SCAN's at metals) were off on average by 0.32 eV (28.4%) in 55 shifts of atoms at interfaces or defects (with the right sign in 50 of the 51 of 0.3 eV or more), 0.33 eV (12.1%) in 16 shifts between layers (with the right sign in 16 of the 16 of 0.3 eV or more) and 0.42 eV (42% of a typical shift of 1 eV) in 38 lines counted from another element's or from a metal's Fermi level. Our marks are 25% with nine right signs in ten for each of the first two groups, and 0.5 eV for the third. By those, the first misses. Without GeO₂'s values, whose miss led us to change Ge's PAW file, the first group was 0.29 eV (26.6%) off, and the first misses. 49 more measured values have no calculated one. A measured peak's assignment to a bonding is itself often inferred, and some were measured on another shell, as Ga's and Ge's 3d. As a test of the frozen core, HSE06's shifts between gas molecules were set against all-electron ΔSCF in PySCF: Ti 2p was, in one shift, 0.29 eV (7%) too large. Each value is one atom's, in one small model, and atoms of one bonding differ by a few tenths of an eV in a glass. The core is frozen but for the hole."], "members": [{"member": "interstitial H, 4.0 Å into the electrode from the electrode's outer plane at interface 1: Ti32, bonded to the added H, with bonds to two Al, two C and one H", "r²SCAN": -0.04, "LAK": -0.05, "PBEsol": -0.03}, {"member": "interstitial H, 0.9 Å outside the electrode's outer plane at interface 1: Ti84, bonded to the added H, with bonds to three Al, one C, one H and one O", "r²SCAN": -0.05, "LAK": -0.06, "PBEsol": -0.04}, {"member": "interstitial H, 0.9 Å outside the electrode's outer plane at interface 1: Ti90, bonded to the added H, with bonds to three Al, one C, one H and one O", "r²SCAN": 0.15, "LAK": 0.16, "PBEsol": 0.13}], "agreement": {"margin": 0.1, "all methods": {"on_each_member's_sign": {"agree": 1, "disagree": 0, "too_close_to_tell": 2}, "on_each_pair's_order": {"agree": 2, "disagree": 0, "too_close_to_tell": 1}}, "LAK against r²SCAN": {"on_each_member's_sign": {"agree": 1, "disagree": 0, "too_close_to_tell": 2}, "on_each_pair's_order": {"agree": 2, "disagree": 0, "too_close_to_tell": 1}, "mean_difference": -0.00333, "mean_absolute_difference_as_percent_of_the_mean_size": null, "mean_absolute_difference_in_changes_between_members_as_percent_of_their_mean_size": 10.0}, "PBEsol against r²SCAN": {"on_each_member's_sign": {"agree": 1, "disagree": 0, "too_close_to_tell": 2}, "on_each_pair's_order": {"agree": 2, "disagree": 0, "too_close_to_tell": 1}, "mean_difference": 0.0, "mean_absolute_difference_as_percent_of_the_mean_size": null, "mean_absolute_difference_in_changes_between_members_as_percent_of_their_mean_size": 15.0}}}]}